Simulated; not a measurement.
{"formula": "MnP2S6", "space_group": "C2", "property": "electric field gradients and quadrupole couplings", "method": {"name": "r²SCAN+rVV10", "program": "dft", "known_error": "In our tests on 74 crystals, none a known magnet or with a U, 83 quadrupole couplings lay typically 10% from the measured ones, but small ones can be far off, and in four salts with nearly degenerate d orbitals Fe's Mössbauer splittings were mostly 1.6 to 3 times too large."}, "notes": ["The gradients are for atoms at rest. Vzz is the tensor's principal value of largest size. A coupling is the size of eQVzz/h, for the isotope's tabulated quadrupole moment Q (Stone, IAEA, INDC(NDS)-0833, 2021). A site's number counts its element's sites in the structure's order.", "The gradients are those of the magnetic state, whose order, uneven filling of the orbitals or slight distortion can give a site a gradient or an asymmetry that the structure's symmetry forbids. Where it makes a site's atoms differ, the largest is given. An NQR line leaves out the hyperfine field of that order, which would split it.", "The remaining notes are on the crystal's structure and ground state.", "Without a U, the gap in r²SCAN+rVV10 of a compound with moments on an open d shell can be several times too narrow.", "r²SCAN+rVV10 can choose the wrong magnetic order, or give one to a crystal that really has none."], "caution": "Some of these results are doubtful; see the notes after them.", "structure": {"cell": {"a": 5.838, "b": 10.119, "c": 6.648, "beta": 106.48}, "sites": [["Mn", "2a", 0, 0, 0], ["P", "4c", 0.0549, 0.6671, 0.1684], ["S", "4c", 0.2249, 0.8428, 0.247], ["S", "4c", 0.231, 0.0057, 0.7564], ["S", "4c", 0.2418, 0.1523, 0.2439]], "relaxed_in": "r²SCAN+rVV10", "starting_structure": "a calculated one from the Alexandria database"}, "values": {"sites": {"Mn": {"Vzz_1e21_V_per_m2": -0.73, "asymmetry": 0.42, "Vzz_axis": "along c", "isotope": "55Mn", "quadrupole_coupling_size_MHz": 5.82, "highest_NQR_line_MHz": 1.69}, "P": {"Vzz_1e21_V_per_m2": -0.92, "asymmetry": 0.21}, "S1": {"Vzz_1e21_V_per_m2": 16.5, "asymmetry": 0.85, "isotope": "33S", "quadrupole_coupling_size_MHz": 27.7, "highest_NQR_line_MHz": 15.4}, "S2": {"Vzz_1e21_V_per_m2": 16.5, "asymmetry": 0.84, "isotope": "33S", "quadrupole_coupling_size_MHz": 27.8, "highest_NQR_line_MHz": 15.4}, "S3": {"Vzz_1e21_V_per_m2": 16.5, "asymmetry": 0.85, "isotope": "33S", "quadrupole_coupling_size_MHz": 27.7, "highest_NQR_line_MHz": 15.4}}}, "ground_state": {"method": "r²SCAN+rVV10", "program": "dft", "energy_above_hull_meV_per_atom": 40, "magnetic_order": "antiferromagnetic", "kind_of_order_is_decided_in_this_method": false}, "notes_on_the_results": {"notes": ["By Löwdin's projections, Mn's d orbitals hold 5.39 electrons, and dxy + dx²−y² − (dxz + dyz)/2 − dz² is 0.00, with z along the axis of Vzz. These counts move charge from anions to cations, so they compare only between sites with like neighbours, and to about 0.03 electron. A positive imbalance makes Vzz more positive, but uneven p orbitals, which aren't counted, often outweigh it.", "Where the asymmetry is near 1, Vzz's sign and axis say little.", "The remaining notes are on the crystal's structure and ground state.", "The magnetic order is undecided, since the lowest states are too close to rank with confidence.", "The gap depends on the order: in r²SCAN+rVV10 and on the same k-points, another state, with a net moment of 3.0 μB per formula unit, has a gap that is 0.14 eV narrower."]}, "run_times": {"this_property": ["r²SCAN+rVV10 single point with electric field gradients (18 atoms, 120 k-points, spin-polarised): 32 s on 16 vCPUs (AMD EPYC).", "r²SCAN+rVV10 single point (18 atoms, 120 k-points, spin-polarised): 47 s on 16 vCPUs (AMD EPYC).", "Together these used 21 vCPU-minutes."]}}